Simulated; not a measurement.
{"formula": "Y3ScZn2", "space_group": "P4/mmm", "property": "electric field gradients and quadrupole couplings", "method": {"name": "r²SCAN", "program": "dft", "known_error": "In our tests on 74 crystals, none a known magnet or with a U, 83 quadrupole couplings lay typically 10% from the measured ones, but small ones can be far off, and in four salts with nearly degenerate d orbitals Fe's Mössbauer splittings were mostly 1.6 to 3 times too large."}, "notes": ["The gradients are for atoms at rest. Vzz is the tensor's principal value of largest size. A coupling is the size of eQVzz/h, for the isotope's tabulated quadrupole moment Q (Stone, IAEA, INDC(NDS)-0833, 2021). A site's number counts its element's sites in the structure's order.", "The gradients are those of the magnetic state, whose order, uneven filling of the orbitals or slight distortion can give a site a gradient or an asymmetry that the structure's symmetry forbids. Where it makes a site's atoms differ, the largest is given. An NQR line leaves out the hyperfine field of that order, which would split it.", "The remaining notes are on the crystal's structure and ground state.", "r²SCAN can give a metal moments that are too large, or that the real one lacks, and can choose the wrong order."], "caution": "Some of these results are doubtful; see the notes after them.", "structure": {"cell": {"a": 3.553, "c": 11.898}, "sites": [["Y", "1a", 0, 0, 0], ["Y", "2g", 0, 0, 0.2998], ["Sc", "1d", 0.5, 0.5, 0.5], ["Zn", "2h", 0.5, 0.5, 0.1507]], "relaxed_in": "r²SCAN", "starting_structure": "a calculated one from the Alexandria database"}, "values": {"sites": {"Y1": {"Vzz_1e21_V_per_m2": 0.21, "asymmetry": 0.0}, "Y2": {"Vzz_1e21_V_per_m2": -0.63, "asymmetry": 0.0}, "Sc": {"Vzz_1e21_V_per_m2": 0.09, "asymmetry": 0.0, "Vzz_axis": "along c", "isotope": "45Sc", "quadrupole_coupling_size_MHz": 0.479, "highest_NQR_line_MHz": 0.103}, "Zn": {"Vzz_1e21_V_per_m2": -0.68, "asymmetry": 0.0, "isotope": "67Zn", "quadrupole_coupling_size_MHz": 2.01, "highest_NQR_line_MHz": 0.602}}}, "ground_state": {"method": "r²SCAN", "program": "dft", "energy_above_hull_meV_per_atom": 46, "magnetic_order": "ferromagnetic"}, "notes_on_the_results": {"notes": ["At Sc, a coarser mesh of k-points changes the gradient by 6%.", "At Y1, Y2 and Zn, a coarser mesh of k-points may change the gradient by up to a quarter, or by 0.04 × 10²¹ V/m² where it is small."]}, "run_times": {"this_property": ["r²SCAN single point with electric field gradients, 2 runs (6 atoms, spin-polarised): 31 s (1,296 k-points) and 73 s (2,560 k-points) on 16 vCPUs."]}}